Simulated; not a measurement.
{"formula": "AgHg2GaS4", "space_group": "I-42m", "property": "point defect", "of": {"defect": "Mn on Ga's site"}, "method": {"name": "DD-RSH-CAM supercell at one k-point, with the atoms held where r²SCAN left them after a search in PBEsol, and corrected for its size", "program": "VASP 6.6.1, with our DFT code for the band gap and the permittivities, and pydefect 0.10.1 for the correction", "known_error": "Only four levels of V to Ni in semiconductors were checked, which were 0.5 eV from measured ones on average and up to 1.2."}, "notes": ["Those differ slightly, which adds to the error of any difference between the runs, and can by itself fail a check.", "Charges from +4 to −2 were calculated, in a supercell of 48 atoms whose images lie 10.8 Å apart. There, at one mean-value k-point, away from Γ, VASP relaxed 37 defect structures with PBEsol, and then, with r²SCAN, the best at each charge that the defect held. A relaxation stops, often at its first step in the second functional, once it is predicted to gain under 4 meV more in the first or 8 meV in the second, and that gain is counted. One that runs out of steps may have up to 50 meV left. The size correction (after Kumagai and Oba) uses a static permittivity of 13.5 to 19.1 by axis, from our DFT code's perturbation theory with r²SCAN. That functional gives this crystal a direct gap of only 0.53 eV, so the permittivity is a rough one, from a coarse k-mesh that avoids the points of high symmetry.", "Where Mn has a partly filled d or f shell, its levels are less sure, since its structures and spins come from semilocal functionals, and a hybrid too can misplace such a shell.", "Only the nearest neighbours are listed, so longer bonds may be left out.", "The remaining notes are on the crystal's structure and ground state.", "r²SCAN puts Cu's and Ag's filled d levels too high, so such a compound's gap is typically 0.6 to 1.1 eV too narrow, and can close."], "caution": "Some of these results are doubtful; see the notes after them.", "values": {"host_band_gap_eV": 1.52, "stable_charges": [1, 0, -1], "transition_levels": [{"charges": "+1/0", "above_valence_band_eV": 0.11, "below_conduction_band_eV": 1.42}, {"charges": "0/-1", "above_valence_band_eV": 0.33, "below_conduction_band_eV": 1.19}]}, "structure": {"cell": {"a": 5.841, "c": 11.124}, "sites": [["Ag", "2a", 0, 0, 0], ["Hg", "4d", 0, 0.5, 0.25], ["Ga", "2b", 0, 0, 0.5], ["S", "8i", 0.2304, 0.2304, 0.3856]], "relaxed_in": "r²SCAN", "starting_structure": "a calculated one, made by putting other elements into a structure from the Materials Project or the Crystallography Open Database and relaxing it with the learned potential PET-OMat"}, "ground_state": {"method": "r²SCAN", "program": "our DFT code", "energy_above_hull_meV_per_atom": 18, "magnetic_order": "none"}, "notes_on_the_results": {"notes": ["VASP then ran DD-RSH-CAM on six of the defect's structures and on the perfect cell, with the atoms held. Those are the states that were stable in r²SCAN or might become so, with any other spin that lay lowest in PBEsol but that neither of the two could hold, and the hybrid hasn't tested any other charge. The valence-band top is the perfect cell's highest level, moved by r²SCAN's step from its k-point to the true top, and the gap of 1.5 eV is DD-RSH-CAM's by our DFT code. These values leave out spin–orbit coupling, which hardly changes the ground state's gap. DD-RSH-CAM's share of exact exchange falls from 100% at short range to 12% at long range, which is the inverse of the crystal's electronic permittivity, and is half way between at 0.4 Å.", "As the Fermi level rises through the gap, the defect's charge goes from +1 to 0, then −1. (+1/0) lies 0.11 eV above the valence-band top and 1.42 eV below the conduction-band bottom. (0/−1) lies 0.33 eV above the valence-band top and 1.19 eV below the conduction-band bottom.", "Counting from the valence-band top, the study from r²SCAN's energies, in HSE06's gap of 1.2 eV, has (+2/+1) at 0.14 eV; (+1/0) at 0.49 eV; (0/−1) at 0.72 eV. That puts (+2/+1) 1.05 eV, (+1/0) 0.70 eV and (0/−1) 0.46 eV below HSE06's conduction-band bottom.", "At a charge of +1, with three unpaired electrons and 77% of the atoms' spin on one Mn, it has 4 S at 2.27 to 2.30 Å, where Ga had 4 S at 2.29 Å. At a charge of 0, with four unpaired electrons and 87% of the atoms' spin on one Mn, it has 4 S at 2.30 to 2.34 Å, where Ga had 4 S at 2.29 Å. At a charge of −1, with five unpaired electrons and 97% of the atoms' spin on one Mn, it has 4 S at 2.38 Å, where Ga had 4 S at 2.29 Å.", "In DD-RSH-CAM some of the charge is in a band at a charge of +4 and −2, so those are left out.", "At a charge of +1, DD-RSH-CAM leaves a force of 1.1 eV/Å, net of any in the perfect cell, on an atom, so that state might gain up to some tenths of an eV by relaxing.", "The charge 0 is stable by only 0.11 eV, which is within this method's error, so it may not be stable at all. The level (+1/0) lies so near the valence-band top that the charge +1 may not be stable."]}, "run_times": {"this_property": ["Our DFT code, r²SCAN DFPT permittivity and Born charges with their ground state (8 atoms, 200 k-points, further k-points of its own for the field's response): 34 s on 16 vCPUs (AMD EPYC).", "Our DFT code, RPA@r²SCAN dielectric matrix at one q-point with its ground state (8 atoms, 4 k-points, 792 empty bands, 150 eV screening cutoff): 16 s on 16 vCPUs (AMD EPYC).", "Our DFT code, DD-RSH-CAM single point (8 atoms, 75 k-points): 45 s on 16 vCPUs (AMD EPYC).", "Our DFT code, DD-RSH-CAM's screened stand-in single point with band energies (8 atoms, 75 k-points, bands at 1 k-point): 68 s on 16 vCPUs (AMD EPYC).", "Our DFT code, HSE06 single point with band energies (8 atoms, 75 k-points, bands at 1 k-point): 32 s on 16 vCPUs (AMD EPYC).", "Our DFT code, r²SCAN single point with band energies (8 atoms, 5×5×5 k-mesh, bands at 4 k-points): 8 s on 4 vCPUs (AMD EPYC).", "Our DFT code, r²SCAN DFPT permittivity and Born charges with their ground state (8 atoms, 75 k-points): 8.0 min on 4 vCPUs (AMD EPYC).", "Our DFT code, r²SCAN DFPT Γ-point phonons with their ground state (8 atoms, 75 k-points): 7.8 min on 16 vCPUs (AMD EPYC).", "pydefect, finite-size charge corrections, 44 runs: 2 to 3 s each on 4 vCPUs, summing to 1.9 min.", "Its runs, timed or not, include those on the perfect crystal, and the semilocal search for the defect's structures."]}}